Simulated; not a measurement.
{"guest": "N", "face": "tetragonal WSi₂(112)", "about": "N on the face and between the atoms under it. That bears on whether it gathers at the face of a growing film of WSi2, or is buried in it. The face was cut from the crystal with a = 3.23, c = 7.86 Å, with Si outermost. Its outer atoms shift off their symmetric places, in patterns that lie within 0.02 eV a cell of one another.", "coverage": "4 N atoms in the cell, or 4.8 on each nm². One goes under the face while the others stay on their sites.", "method": "Plane-wave PAW DFT in VASP 6.6.1, with its usual datasets at 450 eV. rev-vdW-DF2 made the structures, from the proposals of the learned potential PET-MAD. RPBE, BEEF-vdW and r²SCAN+rVV10 are single points on those, with all lengths scaled to each one's own lattice. The face is an ideal one, in a small cell with no other defect, and energies are electronic unless they say otherwise. The slab is W20Si48, 10.4 Å thick with its lowest 20 atoms held, in a cell of 0.83 nm² by 24 Å. Its k-mesh is 3×2 shifted for structures and 4×4 shifted for energies, which are extrapolated from a Gaussian smearing of 0.2 eV, and have a dipole correction. The slab's runs have no spin, and each state was tested for a magnet from one start in rev-vdW-DF2. Against rev-vdW-DF2's, lengths are +0.5% in RPBE, +0.0% in BEEF-vdW, -0.6% in r²SCAN+rVV10. A depth is measured from the surface that a ball of radius 4 Å traces as it rolls over the film's nuclei. An atom is on the face where that is negative, shallow down to 2.15 Å, and deep from there to 4.3 Å.", "search": "PET-MAD relaxed 64 layers on the lone atom's sites, and DFT 2 of them. The layer is the lowest whose atoms all stay apart and on the face. It was then lowered by 1 move of a single atom to a better site on the face. The atom that goes under is PET-MAD's most weakly bound, among those whose removal moves no other by over 0.9 Å, if there are any. PET-MAD relaxed 480 starts of that atom, on the face and under it, and found 152 minima that leave the other atoms on their sites. DFT relaxed the lowest few of each zone, and also started in up to three shallow holes where PET-MAD has no minimum. A zone's state is the lowest that ended there. Any structure in which whole planes of the film had slid was set aside, even if lower, since these values are for the unfaulted film. PET-MAD then tried 192 bands between near minima, and 96 pushes of the atom. A top is the highest saddle that DFT converged on the lowest route that was found between two states, and was followed down on both sides. A route may begin at any site on the face whose depth is less than −0.8 Å, since moves along the face are taken to be easier. A lower state or route may exist, and a hop this near the face needn't have the bulk's barrier. Last, as a test, each buried state with a film atom over 0.6 Å off its clean site was shaken at random, by about 0.08 Å an atom, and relaxed again. One such shake can miss an unstable state.", "known_errors": ["Our check against measurements, mostly quoted ones, had only lone atoms in pure metals, with no halogen and only two on a lattice site. It added the interstitials' zero-point energies. For the deepest H's energy against the enthalpy of solution in the bulk, in 14 cases (H), rev-vdW-DF2 was off by a mean 0.11 eV (24% of their mean size), and by 21% in the changes between them, which met our mark. The first figure is 42% in RPBE, 52% in BEEF-vdW and 23% in r²SCAN+rVV10. For the face's state against the deepest, beside the enthalpy of segregation, in 15 cases (C, S, Si and H), rev-vdW-DF2 was off by a mean 0.29 eV (23% of their mean size), and by 56% in the changes between them, which missed our mark. The first figure is 25% in RPBE, 25% in BEEF-vdW and 30% in r²SCAN+rVV10. Those on a lattice site were off by 0.70 eV (50%) and 0.75 eV (79%), against measurements that we had marked beforehand as weak.", "For the barriers against measured ones, most of which are of diffusion in the bulk and were set beside the inner hop's, in 15 cases (C, H, N and O), rev-vdW-DF2 was off by a mean 0.24 eV (18% of their mean size), and by 34% in the changes between them, which missed our mark. The first figure is 17% in RPBE, 19% in BEEF-vdW and 19% in r²SCAN+rVV10.", "In random samples, the differences between a case's states and tops moved by a mean 0.01 eV (1% of their mean size) and at most 0.10 eV, in 174 cases, with two more k-points each way in rev-vdW-DF2. Lone atoms' formation energies then moved by a mean 0.01 eV (1% of their mean size) and at most 0.14 eV, in 171 cases. The Bader charges' grid wasn't tested.", "Our DFT code, a second code with its own datasets, differed on the energies between states and tops by a mean 0.02 eV (1% of their mean size) and at most 0.14 eV, in 122 cases, and in r²SCAN+rVV10 by a mean 0.02 eV (1% of their mean size) and at most 0.15 eV, in 122 cases. It didn't repeat the formation energies.", "On lattice sites, a larger slab moved those differences in rev-vdW-DF2 by a mean 0.11 eV (13% of their mean size) and at most 0.53 eV, in 18 cases, and the formation energies by a mean 0.09 eV (5% of their mean size) and at most 0.59 eV, in 20 cases.", "Between the atoms, a larger slab moved those differences in rev-vdW-DF2 by a mean 0.08 eV (4% of their mean size) and at most 0.37 eV, in 9 cases, and the formation energies by a mean 0.05 eV (4% of their mean size) and at most 0.20 eV, in 9 cases.", "With three times the starts, on the same potential, 1 of 119 states and 1 of 15 tops were new or over 0.05 eV lower."], "states": {"on the face": {"mean_formation_energy_eV": {"from": "NH3 less 3/2 H2, in the gas", "rev-vdW-DF2": -0.07, "RPBE": 0.32, "BEEF-vdW": 0.03, "r²SCAN+rVV10": 0.03, "range": "0.39 eV, 347% of their mean size", "signs": "differ"}, "in_rev-vdW-DF2": {"depth_Å": -0.93, "height_over_the_clean_face's_outermost_atoms_Å": 0.31, "nearest_neighbours_Å": {"Si": [1.69, 1.75], "W": [2.14]}, "nearest_other_guest_Å": 2.43, "bader_charge_e": -1.89, "largest_move_of_a_film_atom_Å": 0.5, "strain_energy_of_the_film_without_its_guests_on_the_structures_mesh_eV": 2.16, "wavenumbers_cm-1": "408 484 889", "it_and_its_neighbours_Å": "N 0.00 0.00 0.31; Si 1.48 -0.22 -0.48; Si -1.25 -1.22 0.30; W -1.21 1.06 -1.10; N 2.26 4.54 0.44; N -2.43 0.07 0.40; N 2.28 -4.46 0.37"}}, "shallow": {"energy_over_that_on_the_face_eV": {"rev-vdW-DF2": 1.67, "RPBE": 1.81, "BEEF-vdW": 1.79, "r²SCAN+rVV10": 1.79, "range": "0.14 eV, 8% of their mean size", "signs": "agree"}, "in_rev-vdW-DF2": {"depth_Å": 0.46, "height_over_the_clean_face's_outermost_atoms_Å": -1.03, "nearest_neighbours_Å": {"Si": [1.76, 1.78], "W": [2.2, 2.21]}, "nearest_other_guest_Å": 2.61, "bader_charge_e": -1.95, "largest_move_of_a_film_atom_Å": 0.83, "strain_energy_of_the_film_without_its_guests_on_the_structures_mesh_eV": 2.45, "wavenumbers_cm-1": "355 407 788", "it_and_its_neighbours_Å": "N 0.00 0.00 -1.03; Si 0.17 -1.30 0.14; Si 0.17 1.59 -1.81; W -2.18 0.25 -1.25; W 0.12 -0.80 -3.08; N -3.13 3.73 0.44; N 1.78 -0.98 0.63; N 1.41 3.76 0.42"}}, "deep": {"energy_over_that_on_the_face_eV": {"rev-vdW-DF2": 2.67, "RPBE": 2.84, "BEEF-vdW": 2.93, "r²SCAN+rVV10": 3.08, "range": "0.41 eV, 14% of their mean size", "signs": "agree"}, "in_rev-vdW-DF2": {"depth_Å": 2.91, "height_over_the_clean_face's_outermost_atoms_Å": -3.49, "nearest_neighbours_Å": {"Si": [1.77, 1.78], "W": [1.99, 2.13]}, "nearest_other_guest_Å": 4.75, "bader_charge_e": -1.99, "largest_move_of_a_film_atom_Å": 0.36, "strain_energy_of_the_film_without_its_guests_on_the_structures_mesh_eV": 2.3, "wavenumbers_cm-1": "465 634 738", "it_and_its_neighbours_Å": "N 0.00 0.00 -3.49; Si 1.10 -1.02 -4.43; Si -1.36 0.14 -2.35; W 1.11 1.61 -3.10; W -1.31 0.30 -5.16; N 2.32 1.38 0.41; N -2.29 -3.14 0.45; N -2.25 1.43 0.44"}}}, "barriers": {"rates": "By transition-state theory for one atom, at kT/h over the highest in free energy of the top and the two states, with no tunnelling or count of equivalent paths. Only that atom vibrates, harmonically and as in rev-vdW-DF2, with modes under 50 cm⁻¹ raised to that. At a top it has the two modes across its own motion.", "°C": [200, 300, 400], "from the face to the shallow state": {"route": "PET-MAD's route has 4 saddles, of which DFT tried the highest 4.", "inward": {"barrier_eV": {"rev-vdW-DF2": 1.85, "RPBE": 1.91, "BEEF-vdW": 1.94, "r²SCAN+rVV10": 2.05, "range": "0.20 eV, 10% of their mean size"}, "rev-vdW-DF2_zero_point_change_to_the_top_eV": -0.02, "rev-vdW-DF2_prefactor_at_300_°C_per_s": "7.1e+12", "log10_rate_constant_per_s": {"rev-vdW-DF2": [-6.6, -3.2, -0.8], "RPBE": [-7.3, -3.7, -1.3], "BEEF-vdW": [-7.6, -4.0, -1.5], "r²SCAN+rVV10": [-8.8, -5.0, -2.3], "range": [2.2, 1.8, 1.5]}}, "outward": {"barrier_eV": {"rev-vdW-DF2": 0.17, "RPBE": 0.1, "BEEF-vdW": 0.15, "r²SCAN+rVV10": 0.26, "range": "0.16 eV, 94% of their mean size"}, "rev-vdW-DF2_zero_point_change_to_the_top_eV": -0.01, "rev-vdW-DF2_prefactor_at_300_°C_per_s": "5.7e+12", "log10_rate_constant_per_s": {"rev-vdW-DF2": [11.0, 11.3, 11.5], "RPBE": [11.8, 11.9, 12.1], "BEEF-vdW": [11.2, 11.5, 11.7], "r²SCAN+rVV10": [10.0, 10.5, 10.9], "range": [1.8, 1.4, 1.2]}}, "top_in_rev-vdW-DF2": {"depth_Å": -0.03, "height_over_the_clean_face's_outermost_atoms_Å": -0.57, "nearest_neighbours_Å": {"Si": [1.73, 1.76], "W": [1.98]}, "nearest_other_guest_Å": 2.73, "bader_charge_e": -1.87, "largest_move_of_a_film_atom_Å": 0.61, "strain_energy_of_the_film_without_its_guests_on_the_structures_mesh_eV": 2.44, "wavenumbers_cm-1": "631 770", "it_and_its_neighbours_Å": "N 0.00 0.00 -0.57; Si 0.55 -1.53 0.01; Si 0.83 1.07 -1.71; W -1.87 -0.17 -1.23; N -2.74 3.36 0.43; N 2.16 -1.28 0.49; N 1.80 3.34 0.40"}, "minima_on_its_two_sides_in_rev-vdW-DF2": {"outer": {"is": "with one of the film's atoms moved by over 1.5 Å", "depth_Å": -0.4, "eV_against_the_top_on_the_structures_mesh": -0.87}, "inner": {"is": "shallow", "depth_Å": 0.38, "eV_against_the_top_on_the_structures_mesh": -0.15}}}, "from the shallow state to the deep state": "Unknown, which doesn't show that it's high. The search with the potential found no route."}, "run_times": ["rev-vdW-DF2 single points on a crystal at several volumes in VASP (3 atoms): 327 s on 16 vCPUs (Intel Xeon).", "RPBE single points on a crystal at several volumes in VASP (3 atoms): 76 s on 16 vCPUs (Intel Xeon).", "BEEF-vdW single points on a crystal at several volumes in VASP (3 atoms): 552 s on 16 vCPUs (AMD EPYC).", "r²SCAN+rVV10 single points on a crystal at several volumes in VASP (3 atoms): 250 s on 16 vCPUs (AMD EPYC).", "a search with the learned potential PET-MAD, 12 runs (68 to 72 atoms): 20 to 6,984 s each on 16 vCPUs (AMD EPYC, Intel Xeon).", "rev-vdW-DF2 relaxation of a slab in VASP, with the learned potential PET-MAD choosing the steps, 25 runs (68 to 72 atoms): 378 to 2,796 s each on 16 vCPUs (AMD EPYC, Intel Xeon).", "rev-vdW-DF2 single point on a slab in VASP, with Bader's charges by critic2, 12 runs (68 to 72 atoms): 514 to 1,065 s each on 16 vCPUs (AMD EPYC, Intel Xeon).", "RPBE, BEEF-vdW and r²SCAN+rVV10 single points on a slab in VASP, 7 runs (68 to 72 atoms): 1,975 to 3,869 s each on 16 vCPUs (AMD EPYC, Intel Xeon).", "rev-vdW-DF2 test for spin in VASP (68 atoms): 1,015 s on 16 vCPUs (AMD EPYC).", "rev-vdW-DF2 test for spin, force constants of a guest, and single point without it in VASP, 7 runs (72 atoms): 1,155 to 2,427 s each on 16 vCPUs (AMD EPYC, Intel Xeon).", "rev-vdW-DF2 search for a saddle in VASP, with the learned potential PET-MAD choosing the steps, 8 runs (72 atoms): 689 to 1,833 s each on 16 vCPUs (AMD EPYC, Intel Xeon).", "rev-vdW-DF2 band between two minima in VASP, with the learned potential PET-MAD choosing the steps, 2 runs (72 atoms): 1,063 to 2,616 s each on 32 vCPUs (Intel Xeon).", "rev-vdW-DF2 relaxations from a saddle's two sides in VASP, with the learned potential PET-MAD choosing the steps, 2 runs (72 atoms): 1,514 to 3,665 s each on 16 vCPUs (AMD EPYC).", "rev-vdW-DF2 relaxation of a molecule, and its single points in four functionals, in VASP, 2 runs (2 to 4 atoms): 132 to 197 s each on 16 vCPUs (AMD EPYC, Intel Xeon)."]}